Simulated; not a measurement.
{"formula": "FrLiZnSe2", "space_group": "I-4m2", "property": "spin–orbit splittings at the band edges", "method": {"name": "r²SCAN with spin–orbit coupling", "program": "dft", "known_error": "In our tests on 11 semiconductors with no atom heavier than tellurium, r²SCAN's split-off energies were typically 5% under the measured ones (in Carrier and Wei, arXiv:cond-mat/0403409), while its gaps are usually too narrow, and its spin splittings have had only one test against measurement (Sakano et al., arXiv:1205.3005)."}, "notes": ["The bands, and so the gap, were made self-consistent with spin–orbit coupling, with no atom moved.", "The remaining notes are on the crystal's structure and ground state.", "Nearly all the compounds of Fr from which the hull is built are copies of like elements' compounds, so a missing competing phase is likelier than usual.", "The gap in r²SCAN+rVV10 is typically 20 to 30% too narrow, by our tests.", "With spin–orbit coupling a gap in r²SCAN+rVV10 is usually too narrow, so it needn't be nearer the real one than the gap without."], "values": {"r²SCAN_gap_without_the_coupling_eV": 2.37, "r²SCAN_gap_with_the_coupling_eV": 2.21, "valence_top_at": "Γ", "conduction_bottom_at": "Γ", "valence_split_off_energy_eV": 0.49, "valence_spin_splitting_meV": 0, "valence_spin_splitting_coefficient_α_eV_Å": "under 0.05", "conduction_spin_splitting_meV": 0, "conduction_spin_splitting_coefficient_α_eV_Å": 0.05}, "structure": {"cell": {"a": 4.198, "c": 14.778}, "sites": [["Fr", "2a", 0, 0, 0], ["Li", "2c", 0, 0.5, 0.25], ["Zn", "2d", 0, 0.5, 0.75], ["Se", "4e", 0, 0, 0.3444]], "relaxed_in": "r²SCAN+rVV10", "starting_structure": "a guess, made by putting other elements into another crystal's structure, with its cell estimated from like compounds, by learned potentials and a fit to DFT's volumes"}, "ground_state": {"method": "r²SCAN+rVV10", "program": "dft", "energy_above_hull_meV_per_atom": 0, "magnetic_order": "none"}, "notes_on_the_results": {"notes": ["Without the coupling, the valence edge at Γ has three levels within 59 meV. With it, the second pair of levels there lies 18 meV lower than the first, and the third 502 meV lower. That fits one threefold level which the crystal field has split, with a split-off energy of 490 meV, though the levels' orbitals weren't examined.", "Without the coupling, the conduction edge isn't a threefold level that lies clear of the other bands, so it gets no split-off energy.", "Spins at the valence edge: the band's two branches lie within 1 meV of each other. Near Γ they have no splitting that is linear in k, or one with a coefficient under 0.05 eV Å. The fit gives about 0.041, which is too small to be resolved here.", "Spins at the conduction edge: the band's two branches lie within 1 meV of each other. Near Γ they part by 2αk, with a linear coefficient α of 0.05 eV Å across [0 0 1] and next to nothing along it. The spins turn the opposite way to k as k goes round the point, in Dresselhaus's pattern. Their component along any one axis makes up at most 50% of their squared length, with each direction of k weighted by its splitting squared. Rashba's pattern makes up 0% of the spins' squared length, with the same weights."]}, "run_times": {"this_property": ["r²SCAN single point, 2 runs (5 atoms): 4 s (64 k-points) and 12 s (400 k-points) on 4 vCPUs (Intel Xeon).", "r²SCAN single point with band energies, 2 runs (5 atoms, 64 k-points): 9 s (bands at 3 k-points) and 23 s (bands at 54 k-points) on 4 vCPUs (Intel Xeon).", "r²SCAN+SOC single point with band energies (5 atoms, 64 k-points, with a search for the band edges over many further k-points): 36 s on 16 vCPUs (Intel Xeon).", "Together these used 13 vCPU-minutes."]}}